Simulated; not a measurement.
{"formula": "Sr2In5Sn4", "space_group": "C2/m", "property": "Bader charges", "method": {"name": "r²SCAN, with Bader's analysis of the density", "program": "our DFT code", "known_error": "In our tests on over 100 crystals, our DFT code's and VASP's mean charges of an element differed by 0.01 e in the median, and by about 0.3 e at most, in perchlorates, where our DFT code's match a calculation with all the electrons."}, "notes": ["Sites are numbered by element in the order of the structure's list, and are given only where an element's atoms differ by 0.05 e or more.", "A Bader charge is not an oxidation state: in a salt it's usually smaller, and in an alloy it also counts how the atoms share the space.", "Our own script averages the atoms' charges, and gives any maximum of the density on a bond between two like atoms of a non-metal or metalloid to those atoms.", "Electrons between the atoms, as in an electride, count as an atom's unless the density has a maximum there.", "The values leave out spin–orbit coupling.", "The remaining notes are on the crystal's structure and ground state.", "r²SCAN puts grey tin, the reference for Sn, about 0.1 eV per atom too far below white tin, the metal (against the real difference in Mehl et al., arXiv:2010.07168). So a metal's formation energy can be about 0.1 eV too high for each Sn atom, as our fit to measured intermetallics also finds, with a wide scatter. That changes its energy above the hull only where elemental Sn is a competing phase."], "values": {"mean_charges_e": {"Sr": 1.36, "In": -0.07, "Sn": -0.59}, "charges_of_unlike_sites_e": {"In1": -0.02, "In2": -0.09, "Sn1": -0.63, "Sn2": -0.54}, "mean_basin_volumes_Å3": {"Sr": 21.6, "In": 28.4, "Sn": 34.8}}, "structure": {"cell": {"a": 12.931, "b": 6.351, "c": 8.496, "beta": 111.71}, "sites": [["Sr", "4i", 0.1942, 0, 0.8082], ["In", "2a", 0, 0, 0], ["In", "8j", 0.0891, 0.2464, 0.4138], ["Sn", "4i", 0.2481, 0, 0.2854], ["Sn", "4i", 0.4449, 0, 0.1258]], "relaxed_in": "r²SCAN", "starting_structure": "a calculated one from the Alexandria database"}, "ground_state": {"method": "r²SCAN", "program": "our DFT code", "energy_above_hull_meV_per_atom": 77, "magnetic_order": "none"}, "run_times": {"this_property": ["Our DFT code, r²SCAN single point with Bader charges (11 atoms, 288 k-points): 19 s on 16 vCPUs (AMD EPYC)."]}}